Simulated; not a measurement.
{"formula": "RhSF", "space_group": "P3m1", "property": "point defect", "of": {"defect": "P on S's site"}, "method": {"name": "HSE06 supercell at one k-point, with the atoms held where r²SCAN+rVV10 left them after a search in PBEsol, and corrected for its size", "program": "VASP 6.6.1, with our DFT code for the band gap and the permittivities, and pydefect 0.10.1 for the correction"}, "notes": ["Charges from +1 to −1 were calculated, in a supercell of 54 atoms whose images lie 9.8 Å apart. There, at one mean-value k-point, away from Γ, VASP relaxed nine defect structures with PBEsol, and then, with r²SCAN+rVV10, the best at each charge that the defect held. A relaxation stops, often at its first step in the second functional, once it is predicted to gain under 4 meV more in the first or 8 meV in the second, and that gain is counted. One that runs out of steps may have up to 50 meV left. The size correction (after Kumagai and Oba) uses a static permittivity of 5.0 to 17.5 by axis.", "Only the nearest neighbours are listed, so longer bonds may be left out.", "The remaining notes are on the crystal's structure and ground state.", "In our tests on compounds of Rh, Ir, Pd, Pt or Au with oxygen or a halogen, the gap in r²SCAN+rVV10 was typically 30 to 50% narrower than HSE06's, which may itself be too wide."], "caution": "Some of these results are doubtful; see the notes after them.", "values": {"host_band_gap_eV": 2.05, "stable_charges": [1, 0, -1], "transition_levels": [{"charges": "+1/0", "above_valence_band_eV": 0.1, "below_conduction_band_eV": 1.95}, {"charges": "0/-1", "above_valence_band_eV": 1.07, "below_conduction_band_eV": 0.98}]}, "structure": {"cell": {"a": 3.276, "c": 4.817}, "sites": [["Rh", "1a", 0, 0, 0], ["S", "1b", "1/3", "2/3", 0.2467], ["F", "1c", "2/3", "1/3", 0.7524]], "relaxed_in": "r²SCAN+rVV10", "starting_structure": "a guess, made by putting other elements into another crystal's structure, and relaxing or resizing it with learned potentials"}, "ground_state": {"method": "r²SCAN+rVV10", "program": "our DFT code", "energy_above_hull_meV_per_atom": 0, "magnetic_order": "none"}, "notes_on_the_results": {"notes": ["VASP then ran HSE06 on three of the defect's structures and on the perfect cell, with the atoms held. Those are the states that were stable in r²SCAN or might become so, and the hybrid hasn't tested any other charge. The valence-band top is the perfect cell's highest level, moved by r²SCAN's step from its k-point to the true top, and the gap of 2.0 eV is HSE06's by our DFT code.", "As the Fermi level rises through the gap, the defect's charge goes from +1 to 0, then −1. (+1/0) lies 0.10 eV above the valence-band top and 1.95 eV below the conduction-band bottom. (0/−1) lies 1.07 eV above the valence-band top and 0.98 eV below the conduction-band bottom.", "Counting from the valence-band top, the study from r²SCAN+rVV10's energies, in the same gap, has (+1/0) at 0.37 eV; (0/−1) at 1.07 eV.", "At a charge of −1, it has 3 Rh at 2.26 Å, where S had 3 Rh at 2.23 Å. At a charge of 0, with one unpaired electron and 87% of the atoms' spin on one P and three Rh, it has 3 Rh at 2.19 Å, where S had 3 Rh at 2.23 Å. At a charge of +1, it has 3 Rh at 2.14 Å, where S had 3 Rh at 2.23 Å.", "The level (+1/0) lies so near the valence-band top that the charge +1 may not be stable."], "on_the_method": {"known_error": "Only two deep acceptors' levels were checked, which were 0.06 and 0.13 eV deeper than measured."}}, "run_times": {"this_property": ["Our DFT code, r²SCAN single point, 2 runs (3 atoms): 3 s (972 k-points) and 4 s (240 k-points) on 4 vCPUs.", "Our DFT code, r²SCAN single point with band energies, 3 runs (3 atoms, 240 k-points): from 3 s (bands at 17 k-points) to 6 s (bands at 193 k-points) on 4 vCPUs (AMD EPYC), summing to 13 s.", "Our DFT code, HSE06 single point with band energies (3 atoms, 384 k-points, bands at 3 k-points): 14 s on 16 vCPUs (Intel Xeon).", "Our DFT code, r²SCAN single point with band energies (3 atoms, 450 k-points, bands at 4 k-points): 7 s on 4 vCPUs (Intel Xeon).", "Our DFT code, r²SCAN DFPT Γ-point phonons, permittivity and Born charges with their ground state (3 atoms, 384 k-points, further k-points of its own for the field's response): 19 s on 4 vCPUs (Intel Xeon).", "pydefect, finite-size charge corrections, 15 runs: 2 to 4 s each on 4 vCPUs, summing to 37 s.", "Its runs, timed or not, include those on the perfect crystal, and the semilocal search for the defect's structures."]}}